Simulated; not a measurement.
{"formula": "SrLaAgTe3", "space_group": "Cmcm", "property": "relaxed structure and formation energy", "method": {"name": "r²SCAN+rVV10", "program": "dft", "known_error": "On compounds with a large volume per atom in our tests, it missed measured formation enthalpies by 0.06 eV per atom and volumes by 1.7% on average. Its competing phases and elements may have used one too. Put on one zero, their energies agreed within 0.13 meV per atom in nine of ten, but about one magnetic run in fifty ended in another state."}, "notes": ["A learned potential took the relaxation's first steps, and DFT finished it. No distortion of lower symmetry was looked for, except any that an order of spins or orbitals brings, so the crystal may be unstable against one.", "The values with spin–orbit coupling rest on a further run, with no atom moved. All the others leave it out.", "The hull is built from a list of measured and predicted phases of these elements, in the same method. Most of those were relaxed by a learned potential and then loosely by DFT, which in a few left the potential's cell as it was.", "In our tests the cohesive energies of 22 transition metals missed by 0.4 eV per atom on average, and a compound carries its elements' errors in proportion.", "A label such as Te1 counts that element's sites, in the structure's order.", "Our list of phases has no other structure of this formula, so none was compared.", "r²SCAN+rVV10 puts Cu's and Ag's filled d levels too high, so such a compound's gap is typically 0.6 to 1.1 eV too narrow, and can close.", "With spin–orbit coupling a gap in r²SCAN+rVV10 is usually too narrow, so it needn't be nearer the real one than the gap without."], "caution": "Some of these results are doubtful; see the notes after them.", "structure": {"cell": {"a": 4.508, "b": 14.776, "c": 11.766}, "sites": [["Ag", "4c", 0, 0.4744, 0.25], ["Sr", "4c", 0, 0.7579, 0.25], ["La", "4a", 0, 0, 0], ["Te", "4c", 0, 0.0909, 0.25], ["Te", "8f", 0, 0.3536, 0.0668]], "relaxed_in": "r²SCAN+rVV10", "before_relaxation": {"source": "a calculated one from the Alexandria database", "space_group": "Cmcm", "cell": {"a": 4.535, "b": 14.919, "c": 11.866}, "sites": [["Ag", "4c", 0, 0.4747, 0.25], ["Sr", "4c", 0, 0.7592, 0.25], ["La", "4a", 0, 0, 0], ["Te", "4c", 0, 0.0912, 0.25], ["Te", "8f", 0, 0.3544, 0.0665]]}}, "values": {"formation_energy_eV_per_atom": -1.486, "energy_above_hull_meV_per_atom": 15, "cohesive_energy_eV_per_atom": 4.3, "band_gap_eV": 1.3, "gap_is_direct": false, "least_direct_gap_eV": 1.56, "density_g_per_cm3": 6.08, "volume_Å3_per_atom": 32.66, "magnetic_order": "none", "formation_energy_with_spin_orbit_eV_per_atom": -1.479, "band_gap_with_spin_orbit_eV": 1.12, "least_direct_gap_with_spin_orbit_eV": 1.39, "dimensions_of_bonding": 3, "is_polar": false, "nearest_neighbours_Å": {"Ag–Te": 2.8, "La–Te": 3.22, "Sr–Te": 3.34}, "neighbours": {"Ag": "4 Te (2 at 2.80 and 2 at 2.84 Å) and 4 La at 3.73 Å [AgTe₄ tetrahedron, angles 101 to 113°]", "Sr": "8 Te (2 at 3.34, 4 at 3.42 and 2 at 4.08 Å) and 2 Ag at 3.91 Å", "La": "6 Te (4 at 3.22 and 2 at 3.23 Å) and 4 Ag at 3.73 Å [LaTe₆ octahedron, angles 87 to 93°]", "Te1": "2 Ag at 2.84 Å (105° apart), 2 La at 3.23 Å and 2 Sr at 3.34 Å", "Te2": "1 Ag at 2.80 Å, 2 La at 3.22 Å and 3 Sr (2 at 3.42 and 1 at 4.08 Å)"}, "lowest_mixture_of_other_formulas": [{"formula": "LaTe2", "space_group": "P4bm", "share_of_atoms": 0.5, "formation_energy_eV_per_atom": -1.642, "structure_is_from": "the Materials Project"}, {"formula": "SrTe", "space_group": "Fm-3m", "share_of_atoms": 0.333, "formation_energy_eV_per_atom": -2.04, "structure_is_from": "the Materials Project"}, {"formula": "Ag", "share_of_atoms": 0.167}], "energy_above_that_mixture_meV_per_atom": 15}, "notes_on_the_results": {"notes": ["In a separate calculation of its elastic constants at 0 K, a strain lowered the structure's energy, so it came out mechanically unstable. These values are for it undistorted.", "Through its 4 Te, Ag shares edges with 3 Sr and 4 La, and corners with 2 Ag (Ag–Te–Ag 105°) and 4 Sr. Through its 8 Te, Sr shares faces with 2 Sr, edges with 3 Ag, 4 Sr and 6 La, and corners with 4 Ag and 4 La. Through its 6 Te, La shares edges with 4 Ag, 6 Sr and 2 La, and corners with 4 Sr and 2 La (La–Te–La 131°).", "The formation energy is relative to fcc Ag, fcc Sr (ferromagnetic in r²SCAN+rVV10, unlike the real metal; the moments lower that metal by about 8 meV per Sr atom), double hcp La and trigonal Te.", "No moments survive from a start with parallel spins.", "The band gap is indirect, from Γ to the zone-boundary point k = (0, 1, 0). The least direct gap lies at a point near k = (0, 0.52, 0). Here k is in the reciprocal axes of the conventional cell."]}, "run_times": {"relaxation_and_ground_state": ["The learned potential PET-MAD, first guess at the structure, which DFT may not use (12 atoms): 13 s on 4 vCPUs (AMD EPYC).", "r²SCAN+rVV10 single point, 3 runs (12 atoms): from 14 s (24 k-points) to 27 s (120 k-points) on 4 vCPUs (AMD EPYC), summing to 68 s.", "r²SCAN+rVV10 relaxation (12 atoms, 24 k-points, 5 steps): 31 s on 4 vCPUs (AMD EPYC).", "r²SCAN+rVV10 single point with band energies (12 atoms, 24 k-points, bands at 49 k-points): 14 s on 16 vCPUs (AMD EPYC).", "r²SCAN+rVV10 single point with band energies (12 atoms, 24 k-points, bands at 15 k-points): 19 s on 4 vCPUs (AMD EPYC).", "r²SCAN+rVV10+SOC single point with band energies, 2 runs (12 atoms, 24 k-points): 20 s (bands at 9 k-points) and 24 s (with a search for the band edges over many further k-points) on 16 vCPUs (AMD EPYC).", "Together these used 24 vCPU-minutes."]}}